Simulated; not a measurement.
{"formula": "YMoN3", "space_group": "Pmc2_1", "property": "band gap", "method": {"name": "HSE06, without phonons or spin–orbit coupling, but for the values that name the coupling", "program": "dft", "known_error": "In our tests on 150 semiconductors to which it gave 1 to 4 eV, HSE06 missed the measured gap by 0.3 eV on average, and was up to about 1 eV too narrow in ionic ones."}, "notes": ["Coordinates of k are in the reciprocal axes of the conventional cell."], "structure": {"cell": {"a": 3.534, "b": 5.966, "c": 6.175}, "sites": [["Y", "2a", 0, 0.1539, 0], ["Mo", "2b", 0.5, 0.3072, 0.4731], ["N", "2a", 0, 0.2268, 0.3678], ["N", "2b", 0.5, 0.1079, 0.7008], ["N", "2b", 0.5, 0.4169, 0.0822]], "relaxed_in": "r²SCAN", "starting_structure": "a calculated one from the Alexandria database"}, "values": {"band_gap_eV": 1.89, "gap_type": "indirect", "valence_top_at": "zone-boundary point k = (0, 0.5, 0)", "conduction_bottom_at": "zone-boundary point k = (0.5, 0.5, 0)", "least_direct_gap_eV": 2.58, "least_direct_gap_at": "zone-boundary point k = (0, 0.5, 0)", "band_gap_with_spin_orbit_eV": 1.86}, "ground_state": {"method": "r²SCAN", "program": "dft", "energy_above_hull_meV_per_atom": 34, "band_gap_eV": 1.28, "magnetic_order": "none"}, "notes_on_the_results": {"notes": ["The gap with spin–orbit coupling is HSE06's, less the 0.03 eV that the coupling takes from the gap in r²SCAN on this structure.", "The remaining notes are on the crystal's structure and ground state.", "The crystal lies 34 meV per atom above another structure of this formula, one from the Materials Project in space group C2/c."]}, "run_times": {"this_property": ["HSE06 single point with band energies (10 atoms, 128 k-points, bands at 1 k-point): 17 s on 16 vCPUs (AMD EPYC).", "r²SCAN+SOC single point with band energies (10 atoms, 72 k-points, with a search for the band edges over many further k-points): 18 s on 16 vCPUs (AMD EPYC).", "Together these used 9.3 vCPU-minutes.", "Of these, the runs added for a study of the band edges with spin–orbit coupling (methods run: r²SCAN+SOC) used 4.8 vCPU-minutes.", "A calculation may also rest on runs that weren't added for it."]}}